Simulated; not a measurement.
{"formula": "CeRu4As12", "space_group": "Im-3", "property": "altermagnetism and spin splitting", "method": {"name": "r²SCAN", "program": "dft", "known_error": "Its classing of a given order agreed with a second analysis for all 137 antiferromagnets in our tests, so it is as sure as the calculated order and structure."}, "notes": ["In the calculated order, spins are opposed in all of the Ce–Ce pairs at 7.39 Å and in none at 8.53 Å. The real crystal's pattern can be another.", "The remaining notes are on the crystal's structure and ground state.", "r²SCAN leaves the 4f electron of trivalent Ce at the Fermi level, which can make an insulator a metal. A partly filled 4f shell has several states in r²SCAN, and a calculation can end in one that is up to 0.1 eV per atom above the lowest.", "r²SCAN can give a metal moments that are too large, or that the real one lacks, and can choose the wrong order."], "caution": "The crystal's structure or ground state is in some doubt; see the notes after the results.", "values": {"is_altermagnet": false, "largest_spin_moment_within_a_sphere_μB": 0.82}, "structure": {"cell": {"a": 8.529}, "sites": [["Ce", "2a", 0, 0, 0], ["Ru", "8c", 0.25, 0.25, 0.25], ["As", "24g", 0, 0.1493, 0.3489]], "relaxed_in": "r²SCAN", "starting_structure": "a calculated one from the Materials Project"}, "ground_state": {"method": "r²SCAN", "program": "dft", "energy_above_hull_meV_per_atom": 0, "magnetic_order": "antiferromagnetic"}, "notes_on_the_results": {"notes": ["It isn't an altermagnet, since a translation takes one spin's atoms to the other's, which makes the two spins' bands the same at every k-point. None of the orders that were searched is one.", "The remaining notes are on the crystal's structure and ground state.", "The ground state's bands, in r²SCAN, touch or overlap only slightly, and that functional can close a real gap."]}}